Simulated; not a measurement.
{"what": "The passage of one Fe atom through monolayer 1H-MoS₂ with two neighbouring empty S columns.", "series": ["Metals through monolayer 1H-MoS₂ with two neighbouring empty S columns (the metal changes)", "Fe through openings in monolayer 1H-MoS₂ (the opening changes)"], "method": "Plane-wave PAW DFT in our DFT code, with a smooth cutoff about 510 eV, Gaussian smearing of 0.01 eV, a dipole correction and a search for lower electronic states at each minimum and top. Structures, and every value that names no other method, are from r²SCAN+rVV10 on Γ alone, at its own lattice constant. The values of HSE06+rVV10, rev-vdW-DF2, RPBE are single points at those structures, and not their own minima or saddles. HSE06's rVV10 has our DFT code's own fitted damping. RPBE has no dispersion. Each value under energies includes the change that r²SCAN+rVV10 gave on a Γ-centred 3×3 k-mesh. The periodic cell is neutral, with one guest, and the sheet free-standing, with no substrate, metal film or field. Energies are static, with no zero-point or thermal terms, and with collinear spin and no spin–orbit coupling.", "search": "The learned potential PET-MAD-S 1.6 proposed the structures: it dropped the atom on up to ten spots of each face (or of one, where they're alike) and put it at 16 random places in the sheet, all within 3.0 Å of the defect's middle, and relaxed 14 ways through, of which 3 had their minima relaxed in DFT. The minima and tops given here were then relaxed in r²SCAN+rVV10, with every atom free and the cell fixed, the tops by a climbing elastic band. The atom was also dropped into the widest channel, and straight over the potential's best landing, in r²SCAN+rVV10 itself. The path is the lowest over all those hops, which may be joined through copies by symmetry. Hops that looked far lower than the highest weren't climbed. No path was tried on which the atom stays behind in place of one of the sheet's, so a lower route may exist.", "lab_check": "The barriers are unchecked, as we found no measured one for a metal's passage through a known opening. Against related measurements, mostly on supported sheets or bulk crystals, r²SCAN+rVV10 missed two of our marks. Taking a top under the free atom's energy plus 0.3 eV as passable, it gave 4 of 5 reported outcomes (3 of them inferred with DFT's help), but not the only one that was blocked, Au at bilayer silica. For K on graphene it gave a binding 46% (0.46 eV) stronger, and a height just over 7% lower, than those on graphite, against marks of 25% and 7%. It met our marks on 6 bond lengths in graphene's holes (1.2% off on average; 4 are EXAFS fits of N-doped carbon powders) and on adatoms' sites and magnetism (5 of 6 right, but not Co's site).", "known_errors": "The search can miss a lower path or minimum. A second one, with other random starts and twice the effort, moved 5 of 58 random cases' barriers by over 0.1 eV: one down by 0.4 eV (53%), and four up by 8 to 14%. Another learned potential led DFT to a barrier over 0.1 eV lower in 2 of 27 (by 4 to 5%), and to such a deeper minimum in 1 of 28 (by 7% of its binding). Cells about twice as large moved 10 barriers by 0.05 eV on average (1.5% of their mean, but 45% of the smallest), and their binding energies by up to 7%, though the cases that depend most on the k-mesh weren't among them. In 4 cases VASP, on the same structures, differed by up to 0.02 eV in the barrier (at most 8%) and up to 0.13 eV in the binding energy (29% of that one).", "definitions": "A minimum counts if the guest has pulled none of the sheet's atoms from its place and lies within 3.8 Å of the defect's axis, or else only where no other was found. A landing is the lowest such one that an atom dropped from that side relaxed into, which can lie within the sheet, or at which the proposed paths stopped at over 2.1 Å from the middle on that side, if the way from there has the same top. A barrier is the path's top over that landing, so it leaves out the energy to get away again afterwards. The binding energy is the free atom's and the empty sheet's, less that of the deepest minimum that counts, which needn't lie on the path. A height is over the sheet's middle plane, as that lies about the atom. The solid metal is bcc Fe.", "empty_sheet": {"cell": "Mo27S50", "unstrained_lattice_constant_A": 3.172, "faces_are_alike": true, "widest_straight_channel_radius_to_the_nuclei_A": 1.66, "cell_moment_muB": {"r²SCAN+rVV10": 0.0, "HSE06+rVV10": 0.0, "rev-vdW-DF2": 0.0, "RPBE": 0.0}, "highest_filled_and_lowest_empty_level_from_the_upper_vacuum_eV": {"r²SCAN+rVV10": [-6.01, -5.29], "HSE06+rVV10": [-6.29, -5.13]}, "about": "This is the lowest form that was found from starts near the plain cut. One whose atoms have hopped to other sites could be lower.", "largest_move_as_the_opening_relaxed_A": 0.32}, "free_atom_moment_muB": {"r²SCAN+rVV10": 4.0, "HSE06+rVV10": 4.0, "rev-vdW-DF2": 4.0, "RPBE": 4.0}, "outcome": "In r²SCAN+rVV10 the cell's moment is 4 μB at the upper landing and 2 at the top, so the barrier assumes that the spin changes freely on the way. In r²SCAN+rVV10 the opening holds the atom 2.2 eV more tightly than the perfect sheet does, so getting away costs more than passing.", "energies": {"barrier_from_above_eV": {"r²SCAN+rVV10": 1.82, "HSE06+rVV10": 2.07, "rev-vdW-DF2": 1.5, "RPBE": 1.79}, "binding_energy_eV": {"r²SCAN+rVV10": 4.25, "HSE06+rVV10": 3.84, "rev-vdW-DF2": 4.14, "RPBE": 3.43}, "top_over_the_free_atom_eV": {"r²SCAN+rVV10": -2.42, "HSE06+rVV10": -1.77, "rev-vdW-DF2": -2.64, "RPBE": -1.63}, "deepest_minimum_over_the_solid_metal_eV": {"r²SCAN+rVV10": 0.64}, "top_over_the_solid_metal_eV": {"r²SCAN+rVV10": 2.46}, "deepest_minimum_over_an_adatom_on_the_perfect_sheet_eV": {"r²SCAN+rVV10": -2.17, "HSE06+rVV10": -2.81, "rev-vdW-DF2": -1.85, "RPBE": -1.85}, "top_over_an_adatom_on_the_perfect_sheet_eV": {"r²SCAN+rVV10": -0.35, "HSE06+rVV10": -0.74, "rev-vdW-DF2": -0.35, "RPBE": -0.06}}, "agreement": {"barrier_from_above": "The 4 functionals span 0.57 eV (31% of r²SCAN+rVV10's value), and agree on the sign.", "binding_energy": "The 4 functionals span 0.82 eV (19% of r²SCAN+rVV10's value), and agree on the sign.", "top_over_the_free_atom": "The 4 functionals span 1.01 eV (42% of r²SCAN+rVV10's value), and agree on the sign."}, "rates": {"about": "log₁₀ of the passages a second of an atom at the upper landing, by Arrhenius's law with an assumed, and not calculated, attempt frequency of 10¹³ per second. It leaves out getting away on the far side, and the atom's leaving by easier ways.", "at_100_C": {"r²SCAN+rVV10": -11.6, "HSE06+rVV10": -15.0, "rev-vdW-DF2": -7.3, "RPBE": -11.2, "spread_in_decades": 7.7}, "at_400_C": {"r²SCAN+rVV10": -0.6, "HSE06+rVV10": -2.5, "rev-vdW-DF2": 1.8, "RPBE": -0.4, "spread_in_decades": 4.3}}, "landing_from_above": {"height_A": 1.69, "nearest_neighbours_A": {"S": [2.44], "Mo": [2.49, 2.5, 2.65]}, "guest_hirshfeld_moment_muB": 3.16, "guest_bader_charge_e": 0.43, "largest_move_of_a_sheet_atom_A": 0.36, "cell_moment_muB": {"r²SCAN+rVV10": 4.0, "HSE06+rVV10": 4.0, "rev-vdW-DF2": 4.0, "RPBE": 4.0}, "highest_filled_and_lowest_empty_level_from_the_upper_vacuum_eV": {"r²SCAN+rVV10": [-5.5, -4.99], "HSE06+rVV10": [-5.86, -4.85]}}, "top_of_the_path": {"height_A": 0.24, "nearest_neighbours_A": {"Mo": [2.23, 2.32, 2.55, 2.71], "S": [2.38, 2.5]}, "guest_hirshfeld_moment_muB": 2.47, "guest_bader_charge_e": 0.13, "sheet_bonds_opened": ["Mo–Mo from 2.82 to 3.49 Å"], "largest_move_of_a_sheet_atom_A": 1.21, "cell_moment_muB": {"r²SCAN+rVV10": 2.0, "HSE06+rVV10": 2.0, "rev-vdW-DF2": 2.0, "RPBE": 2.0}, "highest_filled_and_lowest_empty_level_from_the_upper_vacuum_eV": {"r²SCAN+rVV10": [-5.68, -5.28], "HSE06+rVV10": [-5.97, -5.08]}, "energy_of_bending_the_sheet_alone_eV": 2.48}, "path": {"about": "From above to below, in r²SCAN+rVV10, without the finer mesh. Energies count from the landing from above, and the images' include the smearing's entropy.", "steps": [{"minimum_eV": 0.0, "height_A": 1.69, "nearest_neighbours_A": {"S": [2.44], "Mo": [2.49, 2.5, 2.65]}}, {"hop": "climbed", "top_eV": 1.84, "images_height_A": [1.69, 1.43, 0.86, 0.24, -0.31, -0.82, -1.43, -1.69], "images_eV": [0.0, 0.44, 1.45, 1.84, 1.59, 1.14, 0.21, 0.0], "images_cell_moment_muB": [4.0, 4.0, 2.0, 2.0, 2.0, 2.0, 4.0, 4.0]}, {"minimum_eV": 0.0, "height_A": -1.69, "nearest_neighbours_A": {"S": [2.44], "Mo": [2.49, 2.5, 2.65]}}], "crosses_this_far_from_the_axis_A": 1.5, "higher_paths_tops_eV": [2.11]}, "structures": {"about": "Cartesian positions in Å, from r²SCAN+rVV10, of the guest and of 24 of the sheet's atoms about its way.", "cell": [[14.276, 8.242, 0.0], [-14.276, 8.242, 0.0], [0.0, 0.0, 17.0]], "empty": ["Mo 2.15 -0.56 0.00", "S 3.81 -1.35 1.55", "S 3.81 -1.35 -1.55", "S -3.83 1.38 1.56", "S -3.83 1.38 -1.55", "Mo -0.66 -0.38 0.00", "Mo -2.22 2.19 0.00", "S -2.34 4.01 1.55", "S -2.34 4.01 -1.55", "Mo 0.59 2.14 0.00", "S 2.14 1.23 1.56", "S 2.14 1.23 -1.56", "Mo -0.80 4.97 0.00", "S 0.73 3.98 1.55", "S 0.73 3.98 -1.55", "Mo 3.86 2.23 0.00", "Mo -2.27 -3.11 0.00", "S -0.71 -4.01 1.56", "S -0.72 -4.01 -1.55", "Mo 0.79 -3.02 0.00", "S -5.46 -1.34 -1.54", "Mo -3.82 -0.41 0.00", "S -2.11 -1.22 1.58", "S -2.11 -1.22 -1.58"], "landing_from_above": ["Fe -1.08 0.95 1.67", "Mo 2.17 -0.52 0.05", "S 3.83 -1.36 1.57", "S 3.80 -1.33 -1.51", "S -3.79 1.37 1.56", "S -3.85 1.38 -1.58", "Mo -0.52 -0.68 -0.14", "Mo -2.28 2.30 -0.05", "S -2.37 4.08 1.53", "S -2.34 4.11 -1.60", "Mo 0.61 2.21 0.07", "S 2.19 1.28 1.61", "S 2.14 1.25 -1.51", "Mo -0.80 5.01 0.00", "S 0.74 4.04 1.59", "S 0.74 4.00 -1.52", "Mo 3.87 2.24 0.03", "Mo -2.31 -3.16 -0.03", "S -0.73 -4.05 1.53", "S -0.74 -4.06 -1.58", "Mo 0.75 -3.07 -0.03", "S -5.46 -1.34 -1.54", "Mo -3.81 -0.42 -0.02", "S -2.06 -1.28 1.55", "S -2.18 -1.31 -1.64"], "top_of_the_path": ["Fe -1.38 0.64 0.37", "Mo 2.32 -0.59 -0.07", "S 3.88 -1.39 1.51", "S 3.91 -1.40 -1.64", "S -4.01 1.49 1.59", "S -3.98 1.41 -1.58", "Mo -0.02 -1.23 0.58", "Mo -2.56 2.49 -0.03", "S -2.46 4.21 1.57", "S -2.44 4.21 -1.64", "Mo 0.64 2.16 0.03", "S 2.21 1.21 1.53", "S 2.20 1.28 -1.55", "Mo -0.85 5.00 -0.02", "S 0.70 3.98 1.54", "S 0.70 3.96 -1.54", "Mo 3.89 2.24 -0.02", "Mo -2.27 -3.11 0.09", "S -0.69 -4.08 1.60", "S -0.77 -4.07 -1.55", "Mo 0.90 -3.30 -0.04", "S -5.44 -1.32 -1.51", "Mo -3.89 -0.35 0.08", "S -2.24 -1.23 1.78", "S -1.80 -1.08 -1.22"]}, "run_times": ["relaxation with r²SCAN+rVV10 in our DFT code (3 atoms): 6 s on 8 vCPUs (AMD EPYC).", "starting structures, relaxed by the learned potential PET-MAD-S 1.6 (77 atoms): 58 s on 4 vCPUs (AMD EPYC).", "r²SCAN+rVV10 relaxations in our DFT code, with searches for lower electronic states, 26 runs (77 to 78 atoms): 103 to 772 s each on 16 vCPUs (AMD EPYC, Intel Xeon).", "a search for resting places and paths, by the learned potential PET-MAD-S 1.6 (78 atoms): 814 s on 8 vCPUs (AMD EPYC).", "r²SCAN+rVV10 climbing elastic band in our DFT code, with a search for lower electronic states at its top, 4 runs (78 atoms): 1,082 to 1,770 s each on 16 vCPUs (AMD EPYC, Intel Xeon).", "single points in our DFT code, with searches for lower electronic states, by r²SCAN+rVV10, rev-vdW-DF2, RPBE, 4 runs (1 to 78 atoms): 396 to 1,154 s each on 16 vCPUs (AMD EPYC, Intel Xeon).", "HSE06+rVV10 single point in our DFT code, started from r²SCAN+rVV10's, with searches for lower electronic states, 4 runs (1 to 78 atoms): 28 to 77 s each on one H200.", "single points in our DFT code, with searches for lower electronic states, by r²SCAN+rVV10 (77 atoms): 271 s on 16 vCPUs (AMD EPYC).", "r²SCAN+rVV10 relaxation of the solid metal in our DFT code (1 atoms): 9 s on 8 vCPUs (AMD EPYC)."]}